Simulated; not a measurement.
{"formula": "Sc2Rh3Al9", "space_group": "C2/c", "property": "relaxed structure and formation energy", "method": {"name": "r²SCAN", "program": "dft", "known_error": "On alloys and other crystals with few anions or none in our tests, it missed measured formation enthalpies by 0.05 eV per atom and volumes by 1.5% on average. Its competing phases and elements may have used any of our builds. Put on one zero, their energies agreed within 0.13 meV per atom in nine of ten, but about one magnetic run in fifty ended in another state."}, "notes": ["A learned potential took the relaxation's first steps, and DFT finished it. No distortion of lower symmetry was looked for, except any that an order of spins or orbitals brings, so the crystal may be unstable against one.", "The hull is built from a list of measured and predicted phases of these elements, in the same method. Most of those were relaxed by a learned potential and then loosely by DFT, which in a few left the potential's cell as it was.", "In our tests the cohesive energies of 22 transition metals missed by 0.4 eV per atom on average, and a compound carries its elements' errors in proportion.", "The states at the Fermi level are averaged over about 0.1 eV.", "A label such as Rh1 counts that element's sites, in the structure's order.", "The formation energy is relative to hcp Sc (ferromagnetic in r²SCAN, unlike the real metal; the moments lower that metal by about 40 meV per Sc atom), fcc Rh and fcc Al.", "Our list of phases has no other structure of this formula, so none was compared."], "structure": {"cell": {"a": 12.89, "b": 7.413, "c": 10.194, "beta": 114.72}, "sites": [["Sc", "8f", 0.1691, 0.0832, 0.2497], ["Rh", "4c", 0.25, 0.25, 0], ["Rh", "8f", 0.0862, 0.2412, 0.5002], ["Al", "4e", 0, 0.3652, 0.25], ["Al", "8f", 0.0581, 0.081, 0.9236], ["Al", "8f", 0.1033, 0.4146, 0.0581], ["Al", "8f", 0.1067, 0.3126, 0.7479], ["Al", "8f", 0.2259, 0.4153, 0.4259]], "relaxed_in": "r²SCAN", "before_relaxation": {"source": "a calculated one from the Alexandria database", "space_group": "C2/c", "cell": {"a": 12.958, "b": 7.45, "c": 10.268, "beta": 114.74}, "sites": [["Sc", "8f", 0.1693, 0.0828, 0.25], ["Rh", "4c", 0.25, 0.25, 0], ["Rh", "8f", 0.0862, 0.2416, 0.5005], ["Al", "4e", 0, 0.3646, 0.25], ["Al", "8f", 0.0578, 0.0805, 0.923], ["Al", "8f", 0.104, 0.4143, 0.0597], ["Al", "8f", 0.1068, 0.3127, 0.748], ["Al", "8f", 0.2258, 0.4151, 0.4252]]}}, "values": {"formation_energy_eV_per_atom": -0.859, "energy_above_hull_meV_per_atom": 0, "cohesive_energy_eV_per_atom": 4.91, "band_gap_eV": 0.0, "states_at_fermi_level_per_eV_per_atom": 0.34, "unenhanced_sommerfeld_coefficient_mJ_per_K2_per_mol_of_atoms": 0.8, "density_g_per_cm3": 4.82, "volume_Å3_per_atom": 15.8, "magnetic_order": "none", "dimensions_of_bonding": 3, "is_polar": false, "nearest_neighbours_Å": {"Rh–Al": 2.48, "Sc–Al": 2.93}, "neighbours": {"Sc": "11 Al at 2.93 to 3.04 Å and 6 Rh at 3.33 to 3.42 Å", "Rh1 and Rh2": "8 Al at 2.48 to 2.61 Å and 4 Sc at 3.33 to 3.42 Å", "Al1 and Al4": "2 Rh at 2.48 to 2.50 Å, 6 Al at 2.72 to 2.81 Å and 2 Sc at 2.98 to 3.04 Å", "Al2": "3 Rh (1 at 2.49 and 2 at 2.59 Å), 6 Al (5 at 2.72 to 2.84 and 1 at 3.22 Å) and 3 Sc (1 at 2.97, 1 at 2.98 and 1 at 3.02 Å)", "Al3": "3 Rh (1 at 2.52, 1 at 2.60 and 1 at 2.61 Å), 5 Al at 2.73 to 2.81 Å and 2 Sc at 3.03 Å", "Al5": "3 Rh (1 at 2.50 and 2 at 2.57 Å), 5 Al at 2.72 to 2.84 Å and 3 Sc (1 at 2.93, 1 at 2.95 and 1 at 3.00 Å)"}, "lowest_mixture_of_other_formulas": [{"formula": "ScRhAl5", "space_group": "P4/mmm", "share_of_atoms": 0.6, "formation_energy_eV_per_atom": -0.671, "structure_is_from": "OQMD"}, {"formula": "Sc6Rh7Al16", "space_group": "Fm-3m", "share_of_atoms": 0.276, "formation_energy_eV_per_atom": -0.895, "structure_is_from": "the Materials Project"}, {"formula": "RhAl", "space_group": "Pm-3m", "share_of_atoms": 0.124, "formation_energy_eV_per_atom": -1.167, "structure_is_from": "the Materials Project"}], "energy_above_that_mixture_meV_per_atom": -65}, "notes_on_the_results": {"notes": ["The relaxed crystal is itself among the listed phases, one from Alexandria.", "No lower state came from starting with parallel or opposed spins."]}, "run_times": {"relaxation_and_ground_state": ["The learned potential PET-MAD, first guess at the structure, which DFT may not use (28 atoms): 13 s on 4 vCPUs (AMD EPYC).", "r²SCAN single point, 11 runs: from 8 s (28 atoms, 72 k-points, light settings) to 35 s (56 atoms, 36 k-points, spin-polarised, light settings) on 16 vCPUs (AMD EPYC), summing to 3.3 min.", "r²SCAN relaxation (28 atoms, 100 k-points, 5 steps): 22 s on 16 vCPUs (AMD EPYC).", "r²SCAN single point with band energies (28 atoms, 108 k-points, bands at 168 k-points): 28 s on 16 vCPUs (AMD EPYC).", "Together these used 67 vCPU-minutes."]}}